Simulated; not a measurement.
{"formula": "LiCdP", "space_group": "F-43m", "property": "the band gap in LAK, TASK, mTASK or HLE17, semilocal stand-ins for a hybrid", "method": {"name": "a meta-GGA made for gaps, starting from the crystal as relaxed in r²SCAN", "program": "VASP 6.6.1", "settings": {"functional": "HLE17"}, "run_in": "HLE17", "in_general": "Each meta-GGA is self-consistent on the ground state's structure and magnetic order, without spin–orbit coupling. Against measured gaps, our mean signed errors for s–p semiconductors and for insulators over 4.5 eV were: TASK +0.1 and −0.5 eV, mTASK +0.4 and +0.5, LAK −0.2 and −2.4, HLE17 −0.3 and −1.7, and r²SCAN −0.6 and −2.5. All were low for oxides with empty d shells, and TASK averaged −0.7 in oxides and fluorides. VASP gives the levels, and our own scripts find the band edges. Any check in GPAW calls Libxc through a wrapper of our own for LAK and HLE17, and makes some of its PAW files afresh.", "caveats": ["HLE17's authors scaled its exchange and correlation empirically, partly to match semiconductors' measured band gaps, and this crystal may have been among those used."]}, "values": {"band_gap_in_HLE17_in_eV": 1.23, "excess_of_the_least_direct_gap_over_the_band_gap_in_HLE17_in_eV": 0}, "structure": {"cell": {"a": 6.092}, "sites": [["Li", "4a", 0, 0, 0], ["Cd", "4b", 0.5, 0.5, 0.5], ["P", "4c", 0.25, 0.25, 0.25]], "relaxed_in": "r²SCAN", "starting_structure": "a calculated one from the Open Quantum Materials Database"}, "notes_on_the_results": {"notes": ["Band gap in HLE17, by VASP, on the structure that r²SCAN gave: 1.23 eV, direct, at Γ.", "Band gap in r²SCAN itself, by our DFT code in the ground state: 1.11 eV, direct, at Γ."]}, "run_times": {"this_calculation": ["VASP, HLE17 ground state and band-edge search (3 atoms, 6×6×6 k-mesh): 33 s on 16 vCPUs (Intel Xeon)."]}}